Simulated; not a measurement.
{"formula": "Zr6InSn", "space_group": "P-6m2", "property": "surface energy and work function", "of": {"face": "(0 0 0 1)", "terminations": ["Zr3In, with Zr3Sn at 2.59 Å beneath it as cut", "Zr3Sn, with Zr3In at 2.59 Å beneath it as cut"]}, "method": {"name": "r²SCAN on a slab", "program": "dft", "known_error": "In our r²SCAN tests, work functions were 0.2 eV too low on average and up to 0.7 (37 faces of 16 crystals), and five elements' mean surface energies within 21% of measurement; compounds' are untested."}, "notes": ["The surface stress is rough: in our test on one face of a metal, it went from 0.8 to 1.9 N/m with the mesh and the thickness.", "The cut breaks 17.4 Zr–Zr (3.18 Å), 8.7 Zr–In (3.16 Å) and 8.7 Zr–Sn (3.16 Å) bonds per nm², for the two new faces together.", "The slab's two sides differ, so its energy and stress are their means, and any pair of numbers is in the order of the terminations.", "The slab is bare and stoichiometric. A learned potential (PET-OMat) chose its cut and starting positions, from which r²SCAN relaxed it, with its middle held. A reconstruction may have been missed, and no other thickness was tried.", "The values leave out spin–orbit coupling."], "values": {"mean_surface_energy_J_per_m2": 1.59, "work_function_eV": [4.1, 4.1], "mean_tensile_surface_stress_averaged_over_directions_N_per_m": 1.5, "outer_atoms_move_out_from_slab_middle_A": [{"Zr": -0.11, "In": 0.14}, {"Zr": -0.11, "Sn": 0.18}]}, "structure": {"cell": {"a": 6.312, "c": 5.188}, "sites": [["Zr", "3j", 0.4978, 0.5022, 0], ["Zr", "3k", 0.8347, 0.1653, 0.5], ["In", "1a", 0, 0, 0], ["Sn", "1d", "1/3", "2/3", 0.5]], "relaxed_in": "r²SCAN", "starting_structure": "a calculated one from the Alexandria database", "slab": {"atoms": 24, "thickness_A": 15.6, "surface_cell": {"a": 6.31, "b": 6.31, "gamma": 120.0}}}, "ground_state": {"method": "r²SCAN", "program": "dft", "energy_above_hull_meV_per_atom": 23, "magnetic_order": "none"}, "run_times": {"this_property": ["The learned potential PET-OMat, first guess at the structure, which DFT may not use (8 atoms): 7 s on 4 vCPUs (AMD EPYC).", "The learned potential PET-OMat, screening and relaxations of candidate slabs, 3 runs (at most 112 atoms): from 37 s (1 face) to 2.6 min (12 faces) on 16 vCPUs (AMD EPYC), summing to 3.9 min.", "r²SCAN relaxation in a fixed cell, 4 runs (24 atoms, cell with vacuum, 6 steps): from 26 s to 2.2 min (both of those: 36 k-points) on 16 vCPUs, summing to 3.9 min.", "r²SCAN single point, 4 runs (24 atoms, cell with vacuum): from 24 s to 51 s (both of those: 81 k-points) on 16 vCPUs (AMD EPYC), summing to 2.5 min.", "r²SCAN single point, 3 runs (8 atoms): from 23 s (1,053 k-points) to 75 s (1,188 k-points) on 4 vCPUs (AMD EPYC), summing to 2.6 min.", "Together these used 2.9 vCPU-hours.", "These runs were for 4 cuts of its faces together."]}}